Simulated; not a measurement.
{"formula": "TaRh2Zn", "space_group": "Fm-3m", "property": "Bader charges", "method": {"name": "r²SCAN, with Bader's analysis of the density", "program": "our DFT code", "known_error": "In our tests on over 100 crystals, our DFT code's and VASP's mean charges of an element differed by 0.01 e in the median, and by about 0.3 e at most, in perchlorates, where our DFT code's match a calculation with all the electrons."}, "notes": ["A Bader charge is not an oxidation state: in a salt it's usually smaller, and in an alloy it also counts how the atoms share the space.", "Our own script averages the atoms' charges, and gives any maximum of the density on a bond between two like atoms of a non-metal or metalloid to those atoms.", "Electrons between the atoms, as in an electride, count as an atom's unless the density has a maximum there.", "The values leave out spin–orbit coupling."], "caution": "The crystal's structure or ground state is in some doubt; see the notes after the results.", "structure": {"cell": {"a": 6.156}, "sites": [["Ta", "4a", 0, 0, 0], ["Rh", "8c", 0.25, 0.25, 0.25], ["Zn", "4b", 0.5, 0.5, 0.5]], "relaxed_in": "r²SCAN", "starting_structure": "a calculated one from the Open Quantum Materials Database"}, "values": {"mean_charges_e": {"Ta": 1.51, "Rh": -0.91, "Zn": 0.31}, "mean_basin_volumes_Å3": {"Ta": 12.8, "Rh": 17.2, "Zn": 11.2}}, "ground_state": {"method": "r²SCAN", "program": "our DFT code", "energy_above_hull_meV_per_atom": 50, "magnetic_order": "none"}, "notes_on_the_results": {"notes": ["The remaining notes are on the crystal's structure and ground state.", "The crystal lies 50 meV per atom above another structure of this formula, one from OQMD in space group I4/mmm."]}, "run_times": {"this_property": ["Our DFT code, r²SCAN single point with Bader charges (4 atoms, 15×15×15 k-mesh): 9 s on 4 vCPUs (AMD EPYC)."]}}